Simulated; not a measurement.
{"formula": "GdFe2", "space_group": "Fd-3m", "property": "relaxed structure and ground state", "method": {"name": "AM05", "program": "VASP 6.6.1", "in_general": "The crystal is relaxed with density functional theory in VASP, a plane-wave PAW code, using AM05, a GGA functional, with spin. DFT starts from a learned potential's guess (PET-MAD or PET-OMat) where that lies near the starting structure, and from the starting structure too where the guess goes far. A few collinear magnetic orders are tried wherever a moment survives, and the relaxation keeps the starting symmetry unless such an order lowers it. All this is at 0 K, for perfectly ordered crystals, without zero-point energy, spin–orbit coupling, a Hubbard U or long-range dispersion forces. VASP gives the energies, forces and stresses, and our own optimiser moves the atoms and the cell, with the stress corrected for the finite cutoff."}, "structure": {"origin_choice": 2, "cell": {"a": 7.119}, "sites": [["Gd", "8a", 0.125, 0.125, 0.125], ["Fe", "16d", 0.5, 0.5, 0.5]], "relaxed_in": "AM05", "starting_structure": "a calculated one from the Materials Project", "before_relaxation": {"space_group": "Fd-3m", "origin_choice": 2, "cell": {"a": 7.38}, "sites": [["Gd", "8a", 0.125, 0.125, 0.125], ["Fe", "16d", 0.5, 0.5, 0.5]]}}, "values": {"volume_Å3_per_atom": 15.03, "density_g_per_cm3": 9.9, "formation_energy_eV_per_atom": -0.043, "band_gap_eV": 0.0, "magnetic_order": "ferrimagnetic", "net_spin_moment_μB_per_formula_unit": 4.11, "largest_atomic_spin_moment_μB": 7.19}, "notes_on_the_results": {"notes": ["Relaxed GdFe₂: space group Fd-3m, 6 atoms in the primitive cell, 15.03 Å³ per atom, 9.90 g/cm³", "Neighbours: Gd has 12 Fe at 2.95 Å and 4 Gd at 3.08 Å. Fe has 6 Fe at 2.52 Å and 6 Gd at 2.95 Å [icosahedron].", "Formation energy: −0.043 eV per atom, from hcp Gd (space group P6_3/mmc, antiferromagnetic in AM05, unlike the real metal) and hcp Fe (space group P6_3/mmc, antiferromagnetic in AM05, unlike the real metal; AM05 puts this form 46 meV per atom lower than bcc Fe).", "Magnetism: ferrimagnetic, with a net moment of 4.11 μB per formula unit (μ₀M = 1.061 T). Spins are parallel out to 2.52 Å, and opposed in all of the Fe–Gd pairs at 2.95 Å and in none of the Gd–Gd pairs at 3.08 Å. The moments within atomic spheres, whose radii are about 0.4 of each atom's shortest bond and so grow with it, are Gd 7.19, Fe −1.75 μB.", "This is the lowest state found from 18 collinear starts. On the structure relaxed from parallel spins, rougher runs with fewer k-points give the states these energies in meV per Gd or Fe atom, by the share of pairs that are opposed: this order (none of Fe–Fe at 2.52 Å, none of Gd–Gd at 3.08 Å and all of Fe–Gd at 2.95 Å), −80; none of Fe–Fe at 2.52 Å, all of Gd–Gd at 3.08 Å and half of Fe–Gd at 2.95 Å, −37; 1/4 of Fe–Fe at 2.52 Å, 3/4 of Gd–Gd at 3.08 Å and 5/8 of Fe–Gd at 2.95 Å, −0.3; parallel, 0. With the full k-points, and relaxed only where that promised a gain, this state lies 80 meV per Gd or Fe atom below parallel spins. Relaxing this order promised next to no gain, so its structure is the one to which the parallel start relaxed. The list leaves out further states, from +22 up.", "Band gap (AM05): none, so it is a metal. The density of states at the Fermi level, averaged over about 0.1 eV, is 0.92 per eV per atom. Its spin polarisation is 6%, in favour of the minority spin."]}, "run_times": {"this_calculation": ["VASP, AM05 single point, 24 runs (spin-polarised): from 43 s (6 atoms, 4×4×4 k-mesh, light settings) to 45 min (12 atoms, 240 k-points) on 16 vCPUs, summing to 3.6 h.", "The learned potential PET-OMat, finite-difference Hessian to precondition DFT's relaxation, 3 runs: from 8 s (6 atoms) to 15 s (12 atoms) on 4 vCPUs (AMD EPYC), summing to 34 s.", "VASP, AM05 relaxation, 3 runs (spin-polarised, 5 steps): from 4.8 min (6 atoms, 6×6×6 k-mesh) to 89 min (12 atoms, 240 k-points) on 16 vCPUs, summing to 2.7 h.", "VASP, AM05 single point with band energies, 3 runs (6 atoms, 8×8×8 k-mesh, bands at 68 k-points, spin-polarised): 7.1 to 15 min each on 16 vCPUs, summing to 34 min.", "Together these used 111 vCPU-hours."]}}